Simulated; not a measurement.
{"formula": "GdMg2", "space_group": "Fd-3m", "property": "relaxed structure and formation energy", "method": {"name": "r²SCAN", "program": "dft", "known_error": "On alloys and other crystals with few anions or none in our tests, it missed measured formation enthalpies by 0.05 eV per atom and volumes by 1.5% on average. Its competing phases and elements may have used one too. Put on one zero, their energies agreed within 0.13 meV per atom in nine of ten, but about one magnetic run in fifty ended in another state."}, "notes": ["A learned potential took the relaxation's first steps, and DFT finished it. No distortion of lower symmetry was looked for, except any that an order of spins or orbitals brings, so the crystal may be unstable against one.", "The hull is built from a list of measured and predicted phases of these elements, in the same method. Most of those were relaxed by a learned potential and then loosely by DFT, which in a few left the potential's cell as it was.", "The states at the Fermi level are averaged over about 0.1 eV.", "The formation energy is relative to ferromagnetic hcp Gd and hcp Mg.", "r²SCAN can choose the wrong magnetic order in a metal."], "caution": "Some of these results are doubtful; see the notes after them.", "values": {"formation_energy_eV_per_atom": -0.111, "energy_above_hull_meV_per_atom": 0, "cohesive_energy_eV_per_atom": 2.59, "band_gap_eV": 0.0, "states_at_fermi_level_per_eV_per_atom": 0.74, "unenhanced_sommerfeld_coefficient_mJ_per_K2_per_mol_of_atoms": 1.74, "density_g_per_cm3": 4.3, "volume_Å3_per_atom": 26.49, "magnetic_order": "antiferromagnetic", "kind_of_order_is_decided_in_this_method": true, "net_moment_μB_per_formula_unit": 0.0, "dimensions_of_bonding": 3, "is_polar": false, "nearest_neighbours_Å": {"Mg–Mg": 3.04, "Gd–Mg": 3.56}, "neighbours": {"Gd": "12 Mg at 3.56 Å and 4 Gd at 3.72 Å", "Mg": "6 Mg at 3.04 Å and 6 Gd at 3.56 Å [icosahedron]"}, "lowest_mixture_of_other_formulas": [{"formula": "GdMg3", "space_group": "Pm-3m", "share_of_atoms": 0.667, "formation_energy_eV_per_atom": -0.118, "structure_is_by_analogy": true}, {"formula": "GdMg", "space_group": "P4/mmm", "share_of_atoms": 0.333, "formation_energy_eV_per_atom": -0.096, "structure_is_from": "the Materials Project"}], "energy_above_that_mixture_meV_per_atom": -1}, "measured": ["Measured at an unlisted temperature: a = 8.575 Å (Manfrinetti and Gschneidner, Journal of the Less-Common Metals 123, 267, 1986; COD 1522432). The relaxed volume is 0.8% larger.", "Measured: volume 26.04 Å³/atom (diffraction)."], "structure": {"origin_choice": 2, "cell": {"a": 8.599}, "sites": [["Gd", "8a", 0.125, 0.125, 0.125], ["Mg", "16d", 0.5, 0.5, 0.5]], "relaxed_in": "r²SCAN", "before_relaxation": {"source": "a measured one from the Crystallography Open Database", "space_group": "Fd-3m", "origin_choice": 2, "cell": {"a": 8.575}, "sites": [["Gd", "8a", 0.125, 0.125, 0.125], ["Mg", "16d", 0.5, 0.5, 0.5]]}}, "notes_on_the_results": {"notes": ["The GdMg₃ in the mixture lies 18 meV per atom below a measured form, which is in space group Fm-3m (COD 1523327).", "Another structure of this formula, one built by analogy in space group P6_3/mmc, lies 1 meV per atom below the crystal, which counts as a tie, and has nearly the same volume.", "The relaxed crystal is itself among the listed phases, one from the Materials Project, and the Materials Project or the COD lists a sample in its space group.", "In its magnetic order, a distortion shifts atoms by up to 0.01 Å, which is averaged out in the structure that is given."]}, "run_times": {"relaxation_and_ground_state": ["r²SCAN single point, 8 runs (spin-polarised): from 8 s (6 atoms, 6×6×6 k-mesh, light settings) to 18 s (12 atoms, 108 k-points, light settings) on 4 vCPUs (AMD EPYC), summing to 98 s.", "r²SCAN single point (12 atoms, 256 k-points, spin-polarised): 13 s on 16 vCPUs (AMD EPYC).", "r²SCAN relaxation (6 atoms, 6×6×6 k-mesh, spin-polarised, 4 steps): 15 s on 4 vCPUs (AMD EPYC).", "r²SCAN relaxation (12 atoms, 256 k-points, spin-polarised, 5 steps): 19 s on 16 vCPUs (AMD EPYC).", "r²SCAN single point with band energies (12 atoms, 256 k-points, bands at 98 k-points, spin-polarised): 23 s on 16 vCPUs (AMD EPYC).", "Together these used 22 vCPU-minutes."]}}